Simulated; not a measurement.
{"formula": "Y2MgCu3", "space_group": "P-3m1", "property": "Bader charges", "method": {"name": "r²SCAN, with Bader's analysis of the density", "program": "our DFT code", "known_error": "In our tests on over 100 crystals, our DFT code's and VASP's mean charges of an element differed by 0.01 e in the median, and by about 0.3 e at most, in perchlorates, where our DFT code's match a calculation with all the electrons."}, "notes": ["Sites are numbered by element in the order of the structure's list, and are given only where an element's atoms differ by 0.05 e or more.", "A Bader charge is not an oxidation state: in a salt it's usually smaller, and in an alloy it also counts how the atoms share the space.", "Our own script averages the atoms' charges, and gives any maximum of the density on a bond between two like atoms of a non-metal or metalloid to those atoms.", "Electrons between the atoms, as in an electride, count as an atom's unless the density has a maximum there."], "structure": {"cell": {"a": 4.765, "c": 11.639}, "sites": [["Y", "1a", 0, 0, 0], ["Y", "1b", 0, 0, 0.5], ["Y", "2d", "1/3", "2/3", 0.1805], ["Mg", "2d", "1/3", "2/3", 0.6634], ["Cu", "2c", 0, 0, 0.2523], ["Cu", "2d", "1/3", "2/3", 0.4265], ["Cu", "2d", "1/3", "2/3", 0.9132]], "relaxed_in": "r²SCAN", "starting_structure": "a calculated one from the Alexandria database"}, "values": {"mean_charges_e": {"Y": 1.53, "Mg": 1.48, "Cu": -1.51}, "charges_of_unlike_sites_e": {"Cu1": -1.58, "Cu2": -1.53, "Cu3": -1.43}, "mean_basin_volumes_Å3": {"Y": 16.1, "Mg": 6.9, "Cu": 25.1}}, "ground_state": {"method": "r²SCAN", "program": "our DFT code", "energy_above_hull_meV_per_atom": 54, "magnetic_order": "none"}, "run_times": {"this_property": ["Our DFT code, r²SCAN single point with Bader charges (12 atoms, 540 k-points): 30 s on 16 vCPUs (Intel Xeon)."]}}